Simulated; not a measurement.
{"formula": "Sr2ZnSbAs", "space_group": "Cmc2_1", "property": "effective masses", "method": {"name": "r²SCAN+rVV10 without spin–orbit coupling or phonons, as the bare bands' conductivity masses, averaged over each edge's carriers at 300 K", "program": "The DFT code and BoltzTraP2 26.3.1", "known_error": "In our tests against HSE06 with spin–orbit coupling, r²SCAN's mean masses were 8% off for the electrons of 12 semiconductors and 13% off for the holes of nine, which were mostly too light."}, "notes": ["A carrier's mass is the harmonic mean over directions.", "The distance to the next band is the least at one k-point, among the states within 0.1 eV of the edge.", "Spin–orbit coupling on its heavy atoms can change the masses markedly.", "Coordinates of k are in the reciprocal axes of the conventional cell."], "caution": "The crystal's structure or ground state is in some doubt; see the notes after the results.", "values": {"electron_mass_mₑ": 0.63, "electron_masses_by_direction_mₑ": {"along c": 0.39, "along a": 0.5, "along b": 4.1}, "electron_density_of_states_mass_mₑ": 1.1, "effective_density_of_conduction_states_at_300_K_per_cm3": 3e+19, "conduction_bottom_at": "near k = (0.48, 0.02, 0)", "distance_to_the_next_conduction_band_eV": 0.75, "hole_mass_mₑ": 0.24, "hole_masses_by_direction_mₑ": {"along a": 0.11, "along b": 0.57, "along c": 0.64}, "hole_density_of_states_mass_mₑ": 0.32, "effective_density_of_valence_states_at_300_K_per_cm3": 4.6e+18, "valence_top_at": "Γ", "distance_to_the_next_valence_band_eV": 0.38}, "structure": {"cell": {"a": 4.413, "b": 18.489, "c": 7.269}, "sites": [["Sr", "4a", 0, 0.0122, 0], ["Sr", "4a", 0, 0.1946, 0.2498], ["Zn", "4a", 0, 0.3747, 0.0809], ["Sb", "4a", 0, 0.1657, 0.7495], ["As", "4a", 0, 0.4281, 0.7752]], "relaxed_in": "r²SCAN+rVV10", "starting_structure": "a calculated one from the Open Quantum Materials Database"}, "ground_state": {"method": "r²SCAN+rVV10", "program": "dft", "energy_above_hull_meV_per_atom": 2, "magnetic_order": "none"}, "notes_on_the_results": {"notes": ["The remaining notes are on the crystal's structure and ground state.", "The crystal's relaxation moved far from the starting structure.", "In r²SCAN+rVV10, a gap as narrow as this crystal's is often half the real one, or less."]}, "run_times": {"this_property": ["r²SCAN+rVV10 single point with band energies, 6 runs (10 atoms, 120 k-points): from 10 s (bands at 42 k-points) to 29 s (bands at 212 k-points) on 16 vCPUs (AMD EPYC), summing to 2.0 min.", "r²SCAN+rVV10 single point with band energies (10 atoms, 120 k-points, bands at 1 k-point): 18 s on 4 vCPUs (AMD EPYC).", "BoltzTraP2, band interpolation and Boltzmann transport (10 atoms, 3 bands, 601 irreducible k-points): 15 s on 4 vCPUs (AMD EPYC).", "Together these used 34 vCPU-minutes."]}}